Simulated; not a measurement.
{"formula": "Cs5Rb3F8", "space_group": "R-3m", "property": "relaxed structure and formation energy", "method": {"name": "r²SCAN", "program": "dft", "known_error": "On oxides and halides in our tests, it missed measured formation enthalpies by 0.07 eV per atom and volumes by 1% on average. Its competing phases and elements may have used any of our builds. Put on one zero, their energies agreed within 0.13 meV per atom in nine of ten, but about one magnetic run in fifty ended in another state."}, "notes": ["A learned potential took the relaxation's first steps, and DFT finished it. No distortion of lower symmetry was looked for, except any that an order of spins or orbitals brings, so the crystal may be unstable against one.", "The hull is built from a list of measured and predicted phases of these elements, in the same method. Most of those were relaxed by a learned potential and then loosely by DFT, which in a few left the potential's cell as it was.", "A label such as Cs1 counts that element's sites, in the structure's order.", "The formation energy is relative to bcc Cs, bcc Rb and F₂ molecules.", "Our list of phases has no other structure of this formula, so none was compared.", "The gap of a halide in r²SCAN is typically 25 to 35% too narrow, by our tests."], "values": {"formation_energy_eV_per_atom": -2.854, "energy_above_hull_meV_per_atom": 8, "cohesive_energy_eV_per_atom": 3.65, "band_gap_eV": 6.12, "gap_is_direct": true, "least_direct_gap_eV": 6.12, "density_g_per_cm3": 4.39, "volume_Å3_per_atom": 25.36, "magnetic_order": "none", "dimensions_of_bonding": 3, "is_polar": false, "nearest_neighbours_Å": {"Rb–F": 2.87, "Cs–F": 2.94}, "neighbours": {"Cs1": "6 F at 2.94 Å [CsF₆ octahedron]", "Cs2": "6 F at 2.94 Å [CsF₆ octahedron]", "Cs3": "6 F (2 at 3.00 and 4 at 3.01 Å) [CsF₆ octahedron]", "Rb": "6 F (4 at 2.87 and 2 at 2.88 Å) [RbF₆ octahedron]", "F1": "3 Rb at 2.88 Å and 3 Cs at 3.00 Å", "F2": "2 Rb at 2.87 Å and 4 Cs (2 at 2.94 and 2 at 3.01 Å)"}, "lowest_mixture_of_other_formulas": [{"formula": "CsF", "space_group": "Fm-3m", "share_of_atoms": 0.625, "formation_energy_eV_per_atom": -2.856, "structure_is_from": "the Materials Project"}, {"formula": "RbF", "space_group": "Fm-3m", "share_of_atoms": 0.375, "formation_energy_eV_per_atom": -2.87, "structure_is_from": "the Materials Project"}], "energy_above_that_mixture_meV_per_atom": 8}, "structure": {"cell": {"a": 8.305, "c": 20.379}, "sites": [["Cs", "3a", 0, 0, 0], ["Cs", "3b", 0, 0, 0.5], ["Cs", "9d", 0.5, 0, 0.5], ["Rb", "9e", 0.5, 0, 0], ["F", "6c", 0, 0, 0.2552], ["F", "18h", 0.1628, 0.8372, 0.5872]], "relaxed_in": "r²SCAN", "before_relaxation": {"source": "a calculated one from the Alexandria database", "space_group": "R-3m", "cell": {"a": 8.431, "c": 20.686}, "sites": [["Cs", "3a", 0, 0, 0], ["Cs", "3b", 0, 0, 0.5], ["Cs", "9d", 0.5, 0, 0.5], ["Rb", "9e", 0.5, 0, 0], ["F", "6c", 0, 0, 0.2546], ["F", "18h", 0.1633, 0.8367, 0.5867]]}}, "notes_on_the_results": {"notes": ["The relaxed crystal is itself among the listed phases, one from Alexandria.", "No moments survive from a start with parallel spins.", "The band gap is direct, at Γ."]}, "run_times": {"relaxation_and_ground_state": ["The learned potential PET-MAD, first guess at the structure, which DFT may not use (16 atoms): 13 s on 4 vCPUs (AMD EPYC).", "r²SCAN single point, 2 runs (16 atoms): 19 s (3×3×3 k-mesh, spin-polarised) and 22 s (98 k-points) on 4 vCPUs (Intel Xeon).", "r²SCAN relaxation (16 atoms, 3×3×3 k-mesh, 2 steps): 10 s on 4 vCPUs (Intel Xeon).", "r²SCAN single point with band energies (16 atoms, 3×3×3 k-mesh, bands at 35 k-points): 16 s on 16 vCPUs (Intel Xeon).", "r²SCAN single point with band energies (16 atoms, 3×3×3 k-mesh, bands at 3 k-points): 11 s on 4 vCPUs (Intel Xeon).", "Together these used 9.3 vCPU-minutes."]}}